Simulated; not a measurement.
{"formula": "V3WTe7Se", "space_group": "R3m", "property": "orbital make-up of the electronic states", "method": {"name": "r²SCAN+rVV10, with Löwdin's projections of the states", "program": "our DFT code", "known_error": "In our tests on 61 crystals, our DFT code and VASP agreed within 0.05 eV on a centre and 1 point on a share nine times in ten, but another choice of orbitals often changes a share by 10 to 60% of itself, and typically moves a centre by 0.1 eV, or by 0.3 for an early metal's d and 0.7 for a metal's p."}, "notes": ["Our DFT code projects the states on free atoms' orbitals, made orthogonal by Löwdin's method, and our own script averages over energy, so counts and shares are approximate.", "A shell's centre is the mean energy of the middle 80% of its filled states, over all its element's atoms, and its marks are the means around their 10% and 90% points. Its count includes its share of the bonds, so a formally empty shell has one too.", "Energies are from the Fermi level, and states are counted down to −17 eV. A shell may have gaps between its marks, so its centre is a mean and needn't be a level. Weight in a distant band can pull a mark far out, and the centre too.", "Densities of states are of both spins, and are converged to about 5%, except beside narrow peaks and in dips. Those at the Fermi level are averaged over about 0.1 eV, so beside a steep edge they take in its tail.", "The rest of the states lies in shells that aren't named, such as most elements' outer s, or in no orbital, as between the atoms. Most metals' empty p shells aren't projected on, so their neighbours' counts and shares take in part of that weight.", "These states are calculated without spin–orbit coupling, which would split Se 4p, Te 5p and W 5d.", "The remaining notes are on the crystal's structure and ground state.", "Without a U, r²SCAN+rVV10 can turn an insulating sulfide or selenide with moments into a metal, as r²SCAN did GaV₄S₈ in our tests, though most such metals had no gap in HSE06 either.", "r²SCAN+rVV10 can give a metal moments that are too large, or that the real one lacks, and can choose the wrong order."], "caution": "The crystal's structure or ground state is in some doubt; see the notes after the results.", "structure": {"cell": {"a": 3.565, "c": 82.551}, "sites": [["V", "3a", 0, 0, 0], ["V", "3a", 0, 0, 0.2481], ["V", "3a", 0, 0, 0.5042], ["W", "3a", 0, 0, 0.7525], ["Te", "3a", 0, 0, 0.0642], ["Te", "3a", 0, 0, 0.1075], ["Te", "3a", 0, 0, 0.3122], ["Te", "3a", 0, 0, 0.3545], ["Te", "3a", 0, 0, 0.6032], ["Te", "3a", 0, 0, 0.8164], ["Te", "3a", 0, 0, 0.8586], ["Se", "3a", 0, 0, 0.564]], "relaxed_in": "r²SCAN+rVV10", "starting_structure": "a calculated one, made by putting other elements into a structure from the Materials Project or the Crystallography Open Database and relaxing it with the learned potential PET-OMat"}, "values": {"filled_shells": {"V 3d": {"electrons_per_atom": 3.9, "centre_eV": -1.84, "lower_mark_eV": -4.8, "upper_mark_eV": -0.6}, "W 5d": {"electrons_per_atom": 5.2, "centre_eV": -2.41, "lower_mark_eV": null, "upper_mark_eV": -0.5}, "Te 5s": {"electrons_per_atom": 1.8, "centre_eV": -11.32, "lower_mark_eV": -12.5, "upper_mark_eV": -7.3}, "Te 5p": {"electrons_per_atom": 4.2, "centre_eV": -2.98, "lower_mark_eV": -5.2, "upper_mark_eV": -1.0}, "Se 4p": {"electrons_per_atom": 4.5, "centre_eV": -3.24, "lower_mark_eV": -5.0, "upper_mark_eV": -1.3}}, "states_at_the_fermi_level_per_eV_per_atom": 0.11, "mean_states_per_eV_per_atom_in_ranges_from_the_fermi_level": {"−1.5 to 0 eV": 0.85, "−0.3 to 0 eV": 0.17, "0 to 0.3 eV": 0.16, "0 to 1.5 eV": 0.49}, "shares_at_the_fermi_level_percent": {"V 3d": 56, "Te 5p": 18, "W 5d": 15, "Se 4p": 7, "Te 5s": 1, "the rest": 3}, "states_at_the_fermi_level_per_eV_per_atom_of_its_element": {"V 3d": 0.24, "W 5d": 0.19, "Te 5s": 0.002, "Te 5p": 0.033, "Se 4p": 0.095}}, "ground_state": {"method": "r²SCAN+rVV10", "program": "our DFT code", "energy_above_hull_meV_per_atom": 125, "magnetic_order": "ferrimagnetic", "kind_of_order_is_decided_in_this_method": false}, "notes_on_the_results": {"notes": ["Part of W 5d lies far down, among the s bands, which pull its lower mark down to −6.5 eV, so that isn't given as a value.", "Within 1.5 eV of the Fermi level the density of states, per eV and atom and averaged over about 0.1 eV, is highest (1.34) at −0.75 eV. Within 1.5 eV of the Fermi level it is lowest (0.098) at +0.05 eV.", "The remaining notes are on the crystal's structure and ground state.", "The magnetic order is undecided, since the lowest states are too close to rank with confidence.", "The V ions lie on a symmetry axis and, by a rough count from the net moment, may have their d level partly filled, and no run started from a Jahn–Teller distortion that alternates from ion to ion. So r²SCAN+rVV10 could have missed a gap that needs such a distortion, or an order of the orbitals or charges."]}, "run_times": {"this_property": ["Our DFT code, r²SCAN+rVV10 single point with density of states (12 atoms, 12×12×12 k-mesh, 21×21×21 k-mesh for the density of states, spin-polarised): 11 min on 16 vCPUs (AMD EPYC)."]}}